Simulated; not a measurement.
{"formula": "CrTaSe4", "space_group": "P2/m", "property": "electric field gradients and quadrupole couplings", "method": {"name": "r²SCAN+rVV10", "program": "dft", "known_error": "In our tests on 74 crystals, none a known magnet or with a U, 83 quadrupole couplings lay typically 10% from the measured ones, but small ones can be far off, and in four salts with nearly degenerate d orbitals Fe's Mössbauer splittings were mostly 1.6 to 3 times too large."}, "notes": ["The gradients are for atoms at rest. Vzz is the tensor's principal value of largest size. A coupling is the size of eQVzz/h, for the isotope's tabulated quadrupole moment Q (Stone, IAEA, INDC(NDS)-0833, 2021). A site's number counts its element's sites in the structure's order.", "Spin–orbit coupling is left out, which can move the gradients at and beside Ta. In our tests it moved some heavy elements' by next to nothing, and Bi's in Bi₂Se₃ by over half.", "The gradients are those of the magnetic state, whose order, uneven filling of the orbitals or slight distortion can give a site a gradient or an asymmetry that the structure's symmetry forbids. Where it makes a site's atoms differ, the largest is given. An NQR line leaves out the hyperfine field of that order, which would split it.", "The remaining notes are on the crystal's structure and ground state.", "Without a U, r²SCAN+rVV10 can turn an insulating sulfide or selenide with moments into a metal, as r²SCAN did GaV₄S₈ in our tests, though most such metals had no gap in HSE06 either.", "r²SCAN+rVV10 can give a metal moments that are too large, or that the real one lacks, and can choose the wrong order."], "caution": "Some of these results are doubtful; see the notes after them.", "structure": {"cell": {"a": 6.076, "b": 3.547, "c": 6.61, "beta": 107.49}, "sites": [["Cr", "1a", 0, 0, 0], ["Ta", "1e", 0.5, 0.5, 0], ["Se", "2m", 0.2469, 0, 0.7524], ["Se", "2n", 0.2399, 0.5, 0.2399]], "relaxed_in": "r²SCAN+rVV10", "starting_structure": "a calculated one from the Alexandria database"}, "values": {"sites": {"Cr": {"Vzz_1e21_V_per_m2": 2.37, "asymmetry": 0.79, "Vzz_axis": "along a", "isotope": "53Cr", "quadrupole_coupling_size_MHz": 8.6, "highest_NQR_line_MHz": 4.73}, "Ta": {"Vzz_1e21_V_per_m2": 12.9, "asymmetry": 0.99, "isotope": "181Ta", "quadrupole_coupling_size_MHz": 991, "highest_NQR_line_MHz": 190}, "Se1": {"Vzz_1e21_V_per_m2": -6.06, "asymmetry": 0.51}, "Se2": {"Vzz_1e21_V_per_m2": -8.73, "asymmetry": 0.5}}}, "ground_state": {"method": "r²SCAN+rVV10", "program": "dft", "energy_above_hull_meV_per_atom": 0, "magnetic_order": "antiferromagnetic"}, "notes_on_the_results": {"notes": ["By Löwdin's projections, Cr's d orbitals hold 4.81 electrons, and dxy + dx²−y² − (dxz + dyz)/2 − dz² is +0.03, with z along the axis of Vzz. These counts move charge from anions to cations, so they compare only between sites with like neighbours, and to about 0.03 electron. A positive imbalance makes Vzz more positive, but uneven p orbitals, which aren't counted, often outweigh it.", "At Ta, Se1 and Se2, a coarser mesh of k-points may change the gradient by up to a quarter, or by 0.04 × 10²¹ V/m² where it is small.", "Where the asymmetry is near 1, Vzz's sign and axis say little."]}, "run_times": {"this_property": ["r²SCAN+rVV10 single point with electric field gradients, 2 runs (12 atoms, spin-polarised): 55 s (336 k-points) and 1.8 min (700 k-points) on 16 vCPUs (AMD EPYC).", "r²SCAN+rVV10 single point (12 atoms, 336 k-points, spin-polarised): 64 s on 16 vCPUs (AMD EPYC).", "Together these used 60 vCPU-minutes."]}}